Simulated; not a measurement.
{"formula": "ScMnFeC2", "space_group": "I-4m2", "property": "relaxed structure and formation energy", "method": {"name": "r²SCAN", "program": "dft", "known_error": "On magnetic metals in our tests, it missed measured formation enthalpies by 0.08 eV per atom and volumes by 2% on average. Its competing phases and elements may have used any of our builds. Put on one zero, their energies agreed within 0.13 meV per atom in nine of ten, but about one magnetic run in fifty ended in another state."}, "notes": ["The hull is built from a list of measured and predicted phases of these elements, in the same method. Most of those were relaxed by a learned potential and then loosely by DFT, which in a few left the potential's cell as it was.", "In our tests the cohesive energies of 22 transition metals missed by 0.4 eV per atom on average, and a compound carries its elements' errors in proportion.", "The states at the Fermi level are averaged over about 0.1 eV.", "Our list of phases has no other structure of this formula, so none was compared.", "r²SCAN puts the magnetic metals Cr, Fe and Co too low in energy beside many of their compounds, so one that has been made can seem unstable, most of all where that element is among its competing phases. In our tests, the formation energies of CoSb, Co₂P, Zr₂Co, HfCo₂, FeGe, FeSi and Cr₃Si lay about 0.1 to 0.2 eV per atom above measured ones, but those of Pt's alloys with Cr or Fe (CrPt₃, FePt, FePt₃ and Fe₃Pt) lay about as far below.", "r²SCAN can give a metal moments that are too large, or that the real one lacks, and can choose the wrong order."], "structure": {"cell": {"a": 3.325, "c": 9.222}, "sites": [["Sc", "2a", 0, 0, 0], ["Mn", "2c", 0, 0.5, 0.25], ["Fe", "2d", 0, 0.5, 0.75], ["C", "4e", 0, 0, 0.3682]], "relaxed_in": "r²SCAN", "before_relaxation": {"source": "a guess, made by putting other elements into a known structure and scaling its cell", "space_group": "I-4m2", "cell": {"a": 3.487, "c": 8.993}, "sites": [["Sc", "2a", 0, 0, 0], ["Mn", "2c", 0, 0.5, 0.25], ["Fe", "2d", 0, 0.5, 0.75], ["C", "4e", 0, 0, 0.3687]]}}, "values": {"formation_energy_eV_per_atom": -0.062, "energy_above_hull_meV_per_atom": 249, "cohesive_energy_eV_per_atom": 5.49, "band_gap_eV": 0.0, "states_at_fermi_level_per_eV_per_atom": 0.33, "unenhanced_sommerfeld_coefficient_mJ_per_K2_per_mol_of_atoms": 0.78, "density_g_per_cm3": 5.86, "volume_Å3_per_atom": 10.19, "magnetic_order": "ferromagnetic", "kind_of_order_is_decided_in_this_method": true, "net_moment_μB_per_formula_unit": 2.68, "dimensions_of_bonding": 3, "is_polar": false, "nearest_neighbours_Å": {"Fe–C": 1.99, "Mn–C": 1.99, "Sc–C": 2.65}, "neighbours": {"Sc": "8 C at 2.65 Å, 4 Mn at 2.84 Å, 4 Fe at 2.84 Å and 4 Sc at 3.32 Å [distorted ScC₈ cube]", "Mn": "4 C at 1.99 Å, 4 Fe at 2.35 Å and 4 Sc at 2.84 Å [MnC₄ tetrahedron]", "Fe": "4 C at 1.99 Å, 4 Mn at 2.35 Å and 4 Sc at 2.84 Å [FeC₄ tetrahedron]", "C": "2 Mn at 1.99 Å, 2 Fe at 1.99 Å and 4 Sc at 2.65 Å"}, "shortest_distances_of_other_pairs_Å": {"Mn–Mn": 3.32, "Fe–Fe": 3.32}, "lowest_mixture_of_other_formulas": [{"formula": "Sc3MnC4", "space_group": "Immm", "share_of_atoms": 0.533, "formation_energy_eV_per_atom": -0.554, "structure_is_by_analogy": true}, {"formula": "Mn2C", "space_group": "Pnnm", "share_of_atoms": 0.2, "formation_energy_eV_per_atom": -0.077, "structure_is_by_analogy": true}, {"formula": "Fe", "share_of_atoms": 0.2}, {"formula": "C", "share_of_atoms": 0.067}], "energy_above_that_mixture_meV_per_atom": 249}, "notes_on_the_results": {"notes": ["DFT reaches this structure both by itself and after a learned potential has taken the relaxation's first steps. No distortion of lower symmetry was looked for, except any that an order of spins or orbitals brings, so the crystal may be unstable against one.", "Through its 8 C, Sc shares faces with 4 Sc, edges with 4 Sc, 4 Mn and 4 Fe, and corners with 8 Mn and 8 Fe. Through its 4 C, Mn shares edges with 4 Sc and 4 Fe, and corners with 8 Sc and 4 Mn (Mn–C–Mn 113°). Through its 4 C, Fe shares edges with 4 Sc and 4 Mn, and corners with 8 Sc and 4 Fe (Fe–C–Fe 113°).", "The formation energy is relative to hcp Sc (ferromagnetic in r²SCAN, unlike the real metal; the moments lower that metal by about 40 meV per Sc atom), antiferromagnetic δ-Mn (lower in r²SCAN than its usual form), ferromagnetic bcc Fe and graphite."]}, "run_times": {"relaxation_and_ground_state": ["The learned potential PET-OMat, first guess at the structure, which DFT may not use (5 atoms): 7 s on 4 vCPUs (Intel Xeon).", "r²SCAN single point, 18 runs: from 7 s (5 atoms, 200 k-points, spin-polarised) to 72 s (10 atoms, 400 k-points, spin-polarised, light settings) on 4 vCPUs, summing to 6.8 min.", "r²SCAN single point, 7 runs (spin-polarised): from 16 s (10 atoms, 576 k-points, light settings) to 49 s (20 atoms, 432 k-points) on 16 vCPUs (AMD EPYC), summing to 2.9 min.", "r²SCAN relaxation, 3 runs (5 atoms): from 14 s (256 k-points, spin-polarised, 7 steps) to 40 s (864 k-points, spin-polarised, 12 steps) on 4 vCPUs (AMD EPYC), summing to 72 s.", "r²SCAN relaxation, 5 runs (spin-polarised): from 16 s (10 atoms, 360 k-points, 4 steps) to 53 s (20 atoms, 180 k-points, 7 steps) on 16 vCPUs (AMD EPYC), summing to 2.3 min.", "r²SCAN single point with band energies (5 atoms, 1,728 k-points, bands at 348 k-points, spin-polarised): 14 s on 16 vCPUs (AMD EPYC).", "Together these used 2.0 vCPU-hours."]}}